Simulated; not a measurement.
{"formula": "TiC", "space_group": "Fm-3m", "property": "dilute substitutional solute", "of": {"solute": "P"}, "method": {"name": "r²SCAN supercell, relaxed in a fixed cell and corrected for its strain", "program": "dft", "known_error": "In pure non-magnetic metals, plain r²SCAN missed 22 measured heats of solution by 0.13 eV on average and up to 0.5, 32 changes of volume by 0.6 Å³ and up to 3.8, with transition metals' the worst, and 18 bindings with a vacancy by 0.07 eV and up to 0.2, and all three heats at saturation were 0.3 to 0.7 eV too high; no compound was checked."}, "notes": ["One atom of P took the place of one of C or Ti in a supercell of 72 atoms that repeats every 9.7 Å, and the atoms were relaxed in the fixed cell. Each of two unlike sites was calculated.", "No site between the atoms was calculated. Each relaxation kept its starting symmetry, so a lower form with less would have been missed. Zero-point motion and the entropy of vibrations are left out."], "caution": "Some of these results are doubtful; see the notes after them.", "values": {"replaces": "C", "heat_of_solution_from_its_element_eV": -0.01, "chemical_potential_of_the_replaced_atom_for_that_heat_from_its_element_eV": -0.93, "heat_of_solution_at_saturation_eV": 1.6, "change_of_volume_Å3_per_solute_atom": 10.0, "strongest_binding_with_a_neighbouring_vacancy_eV": 0.09, "that_vacancy_is_of": "C"}, "structure": {"cell": {"a": 4.328}, "sites": [["Ti", "4a", 0, 0, 0], ["C", "4b", 0.5, 0.5, 0.5]], "relaxed_in": "r²SCAN", "starting_structure": "a measured one from the Crystallography Open Database"}, "ground_state": {"method": "r²SCAN", "program": "dft", "energy_above_hull_meV_per_atom": 0, "magnetic_order": "none"}, "notes_on_the_results": {"notes": ["Its heat of solution on C is −0.01 eV, counted from black P (space group Cmce; measured enthalpies usually start from red P or else from white P, which lies higher). That is for the growth of the host that favours the solute most, with a chemical potential, counted from the element at 0 K, of −0.93 eV for C, in equilibrium with solid Ti₆C₅ from Alexandria. It would be 4.42 eV on Ti, in the growth that favours each. So those differences aren't site preferences. In a growth in which the host is poorest in C, the P prefers the site of C to that of Ti by 5.36 eV. In a growth in which the host is poorest in Ti, the P prefers the site of C to that of Ti by 3.49 eV. At saturation the heat on C is 1.60 eV, with chemical potentials, counted from the elements at 0 K, of −0.67 eV for P and 0.00 eV for C, in equilibrium with solid TiP from the Materials Project. The higher that is, the less dissolves.", "Relaxing moves the nearest atoms: 6 Ti by 0.13 Å outwards on average. By the cell's stress and the host's bulk modulus, each atom of P would swell the crystal by 10.0 Å³, or 99% of a mean atom's volume. For the fixed cell's strain, 0.07 eV has been taken off its energy there. For so large a misfit, larger cells changed the heats by up to 0.2 eV in our tests. No moment was put on the solute.", "Its binding energy with a vacancy of C at 3.06 Å is 0.09 eV, so they attract. There the P, which is on C, moves 0.05 Å towards the empty site. That is counted from the solute and the vacancy in cells of their own, with every cell corrected for its strain. A lone vacancy takes −0.22 eV on C and 8.36 eV on Ti, in the growth for which the heat of solution is given.", "With a vacancy of Ti at 2.16 Å, the P moves over half way into the empty site, and the cell lies 3.78 eV under the two apart. That can part into other defects than those two, so it isn't counted as a binding, though it may be bound."]}, "run_times": {"this_property": ["Choice of a supercell: 4 s on 16 vCPUs (Intel Xeon).", "r²SCAN single point, 3 runs (2 atoms, 7,776 k-points): 40 to 48 s each on 4 vCPUs, summing to 2.3 min.", "r²SCAN single point, 12 runs: from 23 s (72 atoms, 3×3×3 k-mesh, spin-polarised) to 5.6 min (71 atoms, 6×6×6 k-mesh) on 16 vCPUs (AMD EPYC), summing to 19 min.", "r²SCAN relaxation in a fixed cell, 12 runs (3×3×3 k-mesh): from 17 s (72 atoms, 4 steps) to 3.0 min (71 atoms, 15 steps) on 16 vCPUs, summing to 10 min.", "Together these used 7.9 vCPU-hours.", "Its runs, timed or not, include those on the perfect crystal, but not any shared ones behind its elements' energies and its competing phases."]}}